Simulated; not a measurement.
{"formula": "Cr3NiIr4", "space_group": "I4/mmm", "property": "orbital make-up of the electronic states", "method": {"name": "r²SCAN, with Löwdin's projections of the states", "program": "our DFT code", "known_error": "In our tests on 61 crystals, our DFT code and VASP agreed within 0.05 eV on a centre and 1 point on a share nine times in ten, but another choice of orbitals often changes a share by 10 to 60% of itself, and typically moves a centre by 0.1 eV, or by 0.3 for an early metal's d and 0.7 for a metal's p."}, "notes": ["Our DFT code projects the states on free atoms' orbitals, made orthogonal by Löwdin's method, and our own script averages over energy, so counts and shares are approximate.", "A shell's centre is the mean energy of the middle 80% of its filled states, over all its element's atoms, and its marks are the means around their 10% and 90% points. Its count includes its share of the bonds, so a formally empty shell has one too.", "Energies are from the Fermi level, and states are counted down to −12 eV, or −17 for Cr 3d. A shell may have gaps between its marks, so its centre is a mean and needn't be a level. Weight in a distant band can pull a mark far out, and the centre too.", "Densities of states are of both spins, and are converged to about 5%, except beside narrow peaks and in dips. Those at the Fermi level are averaged over about 0.1 eV, so beside a steep edge they take in its tail.", "The rest of the states lies in shells that aren't named, such as most elements' outer s, or in no orbital, as between the atoms. Most metals' empty p shells aren't projected on, so their neighbours' counts and shares take in part of that weight.", "These states are calculated without spin–orbit coupling, which would split Ir 5d.", "The remaining notes are on the crystal's structure and ground state.", "r²SCAN puts the magnetic metals Cr, Fe and Co too low in energy beside many of their compounds, so one that has been made can seem unstable, most of all where that element is among its competing phases.", "r²SCAN can give a metal moments that are too large, or that the real one lacks, and can choose the wrong order.", "r²SCAN's large moments on Cr made several metals' volumes over 5% too large in our tests."], "structure": {"cell": {"a": 3.8, "c": 14.676}, "sites": [["Cr", "2a", 0, 0, 0], ["Cr", "4e", 0, 0, 0.2507], ["Ni", "2b", 0, 0, 0.5], ["Ir", "8g", 0, 0.5, 0.1227]], "relaxed_in": "r²SCAN", "starting_structure": "a calculated one from the Alexandria database"}, "values": {"filled_shells": {"Cr 3d": {"electrons_per_atom": 5.0, "centre_eV": -2.21, "lower_mark_eV": -5.1, "upper_mark_eV": -0.5}, "Ni 3d": {"electrons_per_atom": 8.7, "centre_eV": -2.27, "lower_mark_eV": -4.5, "upper_mark_eV": -0.8}, "Ir 5d": {"electrons_per_atom": 7.9, "centre_eV": -3.44, "lower_mark_eV": -5.7, "upper_mark_eV": -0.9}}, "states_at_the_fermi_level_per_eV_per_atom": 1.0, "mean_states_per_eV_per_atom_in_ranges_from_the_fermi_level": {"−1.5 to 0 eV": 1.3, "−0.3 to 0 eV": 0.99, "0 to 0.3 eV": 0.93, "0 to 1.5 eV": 0.68}, "shares_at_the_fermi_level_percent": {"Ir 5d": 43, "Cr 3d": 32, "Ni 3d": 17, "the rest": 8}, "states_at_the_fermi_level_per_eV_per_atom_of_its_element": {"Cr 3d": 0.85, "Ni 3d": 1.35, "Ir 5d": 0.86}}, "ground_state": {"method": "r²SCAN", "program": "our DFT code", "energy_above_hull_meV_per_atom": 26, "magnetic_order": "antiferromagnetic"}, "notes_on_the_results": {"notes": ["Within 1.5 eV of the Fermi level the density of states, per eV and atom and averaged over about 0.1 eV, is highest (1.63) at −1.20 eV. Within 1.5 eV of the Fermi level it is lowest (0.51) at the upper end of that range."]}, "run_times": {"this_property": ["Our DFT code, r²SCAN single point with density of states (16 atoms, 243 k-points, 1,445-point k-mesh for the density of states, spin-polarised): 43 s on 16 vCPUs (AMD EPYC)."]}}